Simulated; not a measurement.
{"formula": "Ba2Rh3O8", "space_group": "C2/m", "property": "Bader charges", "method": {"name": "r²SCAN, with Bader's analysis of the density", "program": "our DFT code", "known_error": "In our tests on over 100 crystals, our DFT code's and VASP's mean charges of an element differed by 0.01 e in the median, and by about 0.3 e at most, in perchlorates, where our DFT code's match a calculation with all the electrons."}, "notes": ["Sites are numbered by element in the order of the structure's list, and are given only where an element's atoms differ by 0.05 e or more.", "A Bader charge is not an oxidation state: in a salt it's usually smaller, and in an alloy it also counts how the atoms share the space.", "Our own script averages the atoms' charges, and gives any maximum of the density on a bond between two like atoms of a non-metal or metalloid to those atoms.", "The remaining notes are on the crystal's structure and ground state.", "r²SCAN can choose the wrong magnetic order, or give one to a crystal that really has none."], "caution": "The crystal's structure or ground state is in some doubt; see the notes after the results.", "structure": {"cell": {"a": 12.076, "b": 6.296, "c": 5.367, "beta": 109.91}, "sites": [["Ba", "4i", 0.2809, 0, 0.8238], ["Rh", "2a", 0, 0, 0], ["Rh", "4h", 0, 0.2542, 0.5], ["O", "4i", 0.0893, 0, 0.4026], ["O", "4i", 0.4019, 0, 0.52], ["O", "8j", 0.0894, 0.2164, 0.8808]], "relaxed_in": "r²SCAN", "starting_structure": "a calculated one from the Alexandria database"}, "values": {"mean_charges_e": {"Ba": 1.63, "Rh": 1.58, "O": -1.0}, "charges_of_unlike_sites_e": {"O1": -1.0, "O2": -0.96, "O3": -1.02}, "mean_basin_volumes_Å3": {"Ba": 25.2, "Rh": 11.7, "O": 13.3}}, "ground_state": {"method": "r²SCAN", "program": "our DFT code", "energy_above_hull_meV_per_atom": 40, "magnetic_order": "antiferromagnetic"}, "notes_on_the_results": {"notes": ["The remaining notes are on the crystal's structure and ground state.", "In its magnetic order, a distortion strains the crystal by up to 1.9% and shifts atoms by up to 0.09 Å, which is averaged out in the structure that is given.", "Without a U, the gap in r²SCAN of a compound with moments on an open d shell can be several times too narrow.", "The ground state leaves out spin–orbit coupling, which is strong on Rh, and can change or remove the moments, and with them the order and any gap."]}, "run_times": {"this_property": ["Our DFT code, r²SCAN single point with Bader charges (26 atoms, 120 k-points, spin-polarised): 52 s on 16 vCPUs (AMD EPYC)."]}}